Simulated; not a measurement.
{"material": "amorphous ZrO₂ on In₂AsP", "family": "amorphous insulators on silicon, germanium and other cubic channels", "design": {"channel": "In2AsP", "host": "Zr", "guest": null, "share": 0.4, "nitrogen": 0}, "what": "one periodic stack of amorphous ZrO₂ and In₂AsP(001), with two interfaces", "formula": "In48Zr48As20O108P20", "method": "A stack is periodic, with two abrupt interfaces on In₂AsP(001), and has no native oxide, interlayer, hydrogen or fixed charge. Both of the channel's faces end in In. The insulator has just enough extra anions to take the electrons of the faces' cut bonds. The channel is an unstrained, ordered cell of eight atoms, and not a random alloy. The insulator was melted and quenched between the faces by the learned potential PET-MAD, with every mass set to 25 u, under restraints that keep the channel whole, its back bonds free of anions, the anions apart and the film unpolarised. Then r²SCAN relaxed it for up to about eight steps at one k-point, with the channel's inner planes held, and lined up the two sides by the potentials at their atoms. The insulator's edges are medians over 6 cells of the glass alone, which PET-MAD quenched and r²SCAN relaxed. They are from PBE0 with 1/ε∞ of exact exchange, in one snapshot of PET-MAD's zero-point and 300 K vibrations. The channel's edges are HSE06's at r²SCAN's lattice, with the valence edge raised as spin–orbit coupling raises r²SCAN's. The code is our DFT code, but for the channel's lattice and spin–orbit shift and the glass's ε∞, which are VASP's.", "check_against_measurements": {"summary": "This method failed its check, against internal photoemission from one group on 12 channels and photoemission from seven groups on silicon. Between channels, a change in the insulator's conduction edge over the channel's valence edge was 0.68 eV off (root mean square), where 0.5 was allowed and predicting no change gives 0.70. A change of insulator was 0.69 eV off for electrons, against 0.64, and 0.87 for holes, against 0.92. Without silica, both were about twice as far off as predicting no change. Against internal photoemission, the conduction edges of insulators other than silica lay 0.5 eV too low on silicon, on average, and 0.5 eV too high on germanium. Barriers for holes were 0.7 eV too high on average, and Al₂O₃'s and HfO₂'s on silicon 0.9 to 2.3 eV too high. Nine of the alloy channels weren't compared, SiGe among them. The channel's gap, which the barrier for electrons subtracts, is unchecked, as are the density, the permittivity and the bonds.", "properties": {}}, "caveats": ["The potential feels no long-range field, and it sets where the ions near the interface end up, and so the interface's dipole. Melting eight pairs again in r²SCAN moved their mean barriers by up to 0.7 eV, and the standard errors leave that out.", "A stack has a gap if r²SCAN gives it over 0.3 eV at its one k-point. The others are averaged in, and the mean is unsound if they are the majority.", "By our own rule, a cell is partly crystallised if its cations' strongest Bragg peak is over half a perfect crystal's. Glassy ones have 0.15 to 0.4 of it, and some lie between.", "The hybrid's gaps of these glasses can miss those of real films by about 2 eV either way. Silica's is 9.9 eV against a measured 8.9 (Afanas'ev and Stesmans, 2000)."], "this_stack": {"electron_barrier_ev": 2.528, "hole_barrier_ev": 2.176, "r2scan_gap_at_one_k_point_ev": 1.416}, "mean_of_all_stacks": {"electron_barrier_ev": 2.43, "hole_barrier_ev": 2.275, "percent_with_a_gap": 100.0}, "partly_crystallised": false, "strongest_bragg_peak_of_the_cations": 0.188, "mean_atom_of_the_channel_faces": {"bonds_to_insulator_anions": 2.5, "bonds_to_insulator_cations": 0.062, "bonds_along_the_face": 0.0, "share_with_under_four_bonds": 0.0}, "largest_force_left_ev_angstrom": 0.08, "quench_ps": 13.8, "structure_from_learned_potential": {"lattice_angstrom": [[12.012, 0.0, 0.0], [0.0, 12.012, 0.0], [0.0, 0.0, 31.376]], "sites_fractional": [["In", 0.011, 0.9642, 0.4787], ["In", 0.2117, 0.2226, 0.482], ["In", 0.0183, 0.5012, 0.4889], ["In", 0.2031, 0.7554, 0.4764], ["In", 0.4951, 0.9926, 0.4936], ["In", 0.7747, 0.2779, 0.4743], ["In", 0.5277, 0.5177, 0.4681], ["In", 0.7634, 0.7592, 0.4705], ["P", 0.1188, 0.3705, 0.4343], ["As", 0.3744, 0.1211, 0.44], ["P", 0.1245, 0.8775, 0.4201], ["As", 0.3613, 0.6275, 0.4336], ["P", 0.6302, 0.3727, 0.4271], ["As", 0.8744, 0.1134, 0.4332], ["P", 0.6154, 0.8825, 0.4363], ["As", 0.8818, 0.6137, 0.4298], ["In", 0.9977, 0.2441, 0.3844], ["In", 0.2541, 0.0082, 0.3818], ["In", 0.9968, 0.7429, 0.3807], ["In", 0.242, 0.4951, 0.3841], ["In", 0.4998, 0.2456, 0.3841], ["In", 0.7423, 0.0023, 0.3839], ["In", 0.5002, 0.7502, 0.3852], ["In", 0.7493, 0.504, 0.3808], ["P", 0.125, 0.125, 0.335], ["As", 0.375, 0.375, 0.335], ["P", 0.125, 0.625, 0.335], ["As", 0.375, 0.875, 0.335], ["P", 0.625, 0.125, 0.335], ["As", 0.875, 0.375, 0.335], ["P", 0.625, 0.625, 0.335], ["As", 0.875, 0.875, 0.335], ["In", 0.004, 0.0, 0.2871], ["In", 0.246, 0.25, 0.2871], ["In", 0.004, 0.5, 0.2871], ["In", 0.246, 0.75, 0.2871], ["In", 0.504, 0.0, 0.2871], ["In", 0.746, 0.25, 0.2871], ["In", 0.504, 0.5, 0.2871], ["In", 0.746, 0.75, 0.2871], ["P", 0.125, 0.375, 0.2393], ["As", 0.375, 0.125, 0.2393], ["P", 0.125, 0.875, 0.2393], ["As", 0.375, 0.625, 0.2393], ["P", 0.625, 0.375, 0.2393], ["As", 0.875, 0.125, 0.2393], ["P", 0.625, 0.875, 0.2393], ["As", 0.875, 0.625, 0.2393], ["In", 0.004, 0.25, 0.1914], ["In", 0.246, 0.0, 0.1914], ["In", 0.004, 0.75, 0.1914], ["In", 0.246, 0.5, 0.1914], ["In", 0.504, 0.25, 0.1914], ["In", 0.746, 0.0, 0.1914], ["In", 0.504, 0.75, 0.1914], ["In", 0.746, 0.5, 0.1914], ["P", 0.125, 0.125, 0.1436], ["As", 0.375, 0.375, 0.1436], ["P", 0.125, 0.625, 0.1436], ["As", 0.375, 0.875, 0.1436], ["P", 0.625, 0.125, 0.1436], ["As", 0.875, 0.375, 0.1436], ["P", 0.625, 0.625, 0.1436], ["As", 0.875, 0.875, 0.1436], ["In", 0.9997, 0.0034, 0.0968], ["In", 0.2504, 0.2509, 0.0941], ["In", 0.0114, 0.4932, 0.0932], ["In", 0.2573, 0.74, 0.0983], ["In", 0.5007, 0.0077, 0.0965], ["In", 0.7533, 0.2458, 0.0948], ["In", 0.5134, 0.4977, 0.0934], ["In", 0.7516, 0.7454, 0.0935], ["P", 0.1418, 0.3782, 0.0418], ["As", 0.3993, 0.1509, 0.0466], ["P", 0.1402, 0.8808, 0.0581], ["As", 0.3842, 0.6248, 0.0454], ["P", 0.6519, 0.3811, 0.0445], ["As", 0.8879, 0.13, 0.0432], ["P", 0.6332, 0.8906, 0.0504], ["As", 0.8848, 0.6165, 0.0412], ["In", 0.0484, 0.2268, 0.9938], ["In", 0.2701, 0.0005, 0.0143], ["In", 0.0471, 0.7389, 0.0121], ["In", 0.2628, 0.5096, 0.99], ["In", 0.5229, 0.2941, 0.9898], ["In", 0.7164, 0.0435, 0.0007], ["In", 0.4966, 0.781, 0.0071], ["In", 0.8074, 0.4457, 0.9916], ["O", 0.6129, 0.7776, 0.601], ["O", 0.1701, 0.4941, 0.801], ["O", 0.035, 0.665, 0.7259], ["O", 0.1686, 0.3817, 0.6328], ["Zr", 0.9273, 0.845, 0.8226], ["Zr", 0.2477, 0.1682, 0.9171], ["Zr", 0.4138, 0.4123, 0.9024], ["O", 0.2872, 0.7838, 0.9015], ["Zr", 0.1993, 0.2755, 0.8132], ["O", 0.7966, 0.7257, 0.5608], ["O", 0.9911, 0.3503, 0.5824], ["O", 0.1288, 0.2845, 0.9317], ["O", 0.4299, 0.5041, 0.7678], ["O", 0.5565, 0.7829, 0.9423], ["O", 0.9491, 0.8485, 0.5976], ["O", 0.794, 0.2917, 0.6118], ["O", 0.5076, 0.1204, 0.7079], ["O", 0.1591, 0.6725, 0.8498], ["O", 0.0558, 0.2742, 0.7716], ["O", 0.5845, 0.0779, 0.5407], ["O", 0.5392, 0.429, 0.8526], ["O", 0.2394, 0.2113, 0.6806], ["Zr", 0.7902, 0.5863, 0.7898], ["Zr", 0.8066, 0.0911, 0.8357], ["O", 0.8621, 0.7566, 0.6595], ["O", 0.7376, 0.5665, 0.8529], ["Zr", 0.9243, 0.2182, 0.645], ["O", 0.9538, 0.5535, 0.5565], ["O", 0.9058, 0.1114, 0.593], ["Zr", 0.8765, 0.0688, 0.7334], ["O", 0.0755, 0.3576, 0.8524], ["O", 0.0242, 0.1289, 0.6966], ["Zr", 0.3244, 0.7256, 0.8363], ["O", 0.4352, 0.871, 0.8512], ["O", 0.8217, 0.1961, 0.7794], ["O", 0.0269, 0.853, 0.8785], ["O", 0.1839, 0.1044, 0.9729], ["O", 0.6134, 0.7868, 0.7453], ["O", 0.8565, 0.2238, 0.5316], ["Zr", 0.0697, 0.6448, 0.7885], ["O", 0.2756, 0.5494, 0.6011], ["Zr", 0.4147, 0.5668, 0.6396], ["O", 0.4417, 0.4354, 0.5204], ["Zr", 0.4939, 0.654, 0.7377], ["O", 0.9738, 0.1117, 0.9284], ["O", 0.8116, 0.61, 0.7208], ["O", 0.8576, 0.4206, 0.4978], ["O", 0.0575, 0.8117, 0.7885], ["O", 0.8064, 0.1338, 0.6751], ["O", 0.7918, 0.9419, 0.9552], ["O", 0.2964, 0.1422, 0.7847], ["Zr", 0.5643, 0.4191, 0.7902], ["O", 0.9152, 0.33, 0.9623], ["O", 0.1311, 0.8644, 0.527], ["Zr", 0.9101, 0.3297, 0.8066], ["O", 0.2453, 0.6811, 0.7689], ["O", 0.4217, 0.4266, 0.9692], ["O", 0.0944, 0.1632, 0.6178], ["Zr", 0.2501, 0.252, 0.6078], ["O", 0.0119, 0.5861, 0.6455], ["O", 0.6277, 0.6439, 0.4985], ["O", 0.3712, 0.7689, 0.6172], ["O", 0.6744, 0.8761, 0.6717], ["O", 0.6577, 0.7998, 0.8525], ["O", 0.2037, 0.1413, 0.8553], ["Zr", 0.9571, 0.5327, 0.7031], ["Zr", 0.3246, 0.5564, 0.5407], ["O", 0.0404, 0.5817, 0.9053], ["O", 0.1717, 0.4931, 0.5329], ["Zr", 0.8703, 0.5977, 0.8925], ["O", 0.3099, 0.7198, 0.5297], ["O", 0.8802, 0.9145, 0.7165], ["O", 0.6084, 0.1484, 0.9677], ["Zr", 0.7761, 0.7849, 0.7176], ["Zr", 0.5798, 0.113, 0.7735], ["O", 0.7639, 0.4987, 0.9307], ["O", 0.4688, 0.9909, 0.7793], ["O", 0.1654, 0.6603, 0.9734], ["Zr", 0.6454, 0.0537, 0.6692], ["O", 0.6939, 0.4968, 0.5803], ["O", 0.2679, 0.3265, 0.7494], ["Zr", 0.3533, 0.1638, 0.7257], ["Zr", 0.8328, 0.4032, 0.5616], ["O", 0.5756, 0.9853, 0.9087], ["O", 0.3481, 0.578, 0.6982], ["O", 0.932, 0.6551, 0.8312], ["O", 0.6001, 0.1697, 0.6195], ["O", 0.8744, 0.3943, 0.8704], ["O", 0.8965, 0.8489, 0.5024], ["O", 0.4836, 0.1324, 0.8429], ["Zr", 0.0986, 0.5074, 0.5959], ["O", 0.9357, 0.1951, 0.8489], ["O", 0.3031, 0.088, 0.6193], ["O", 0.4782, 0.4177, 0.6339], ["Zr", 0.4633, 0.0884, 0.5902], ["Zr", 0.7004, 0.4018, 0.8789], ["O", 0.5397, 0.6567, 0.6718], ["O", 0.2681, 0.8952, 0.7993], ["O", 0.4004, 0.238, 0.9201], ["Zr", 0.4968, 0.8187, 0.6537], ["Zr", 0.0357, 0.7714, 0.6457], ["O", 0.3835, 0.9611, 0.548], ["O", 0.061, 0.6692, 0.4939], ["Zr", 0.979, 0.2782, 0.9033], ["O", 0.1099, 0.7023, 0.5907], ["O", 0.1896, 0.2535, 0.5478], ["Zr", 0.7339, 0.1545, 0.5762], ["O", 0.5194, 0.2717, 0.7679], ["Zr", 0.6434, 0.6473, 0.5622], ["O", 0.2968, 0.357, 0.8559], ["Zr", 0.5597, 0.1569, 0.9001], ["Zr", 0.2488, 0.8444, 0.7389], ["Zr", 0.2693, 0.5029, 0.7479], ["O", 0.7363, 0.3957, 0.8049], ["O", 0.0773, 0.1124, 0.5026], ["O", 0.8295, 0.7432, 0.9151], ["O", 0.9077, 0.9985, 0.7948], ["O", 0.1256, 0.8668, 0.6925], ["Zr", 0.1116, 0.3027, 0.7104], ["O", 0.4587, 0.7232, 0.7954], ["O", 0.9583, 0.3539, 0.6855], ["Zr", 0.5702, 0.8563, 0.8041], ["O", 0.3969, 0.803, 0.7108], ["Zr", 0.181, 0.5009, 0.8687], ["O", 0.6646, 0.3056, 0.5434], ["O", 0.277, 0.0138, 0.7118], ["O", 0.124, 0.468, 0.7151], ["O", 0.8322, 0.9515, 0.8728], ["Zr", 0.9421, 0.95, 0.9249], ["O", 0.3376, 0.0238, 0.9008], ["O", 0.8084, 0.7631, 0.7826], ["O", 0.2604, 0.4809, 0.9244], ["Zr", 0.1682, 0.0343, 0.6615], ["O", 0.7033, 0.2113, 0.8701], ["O", 0.3784, 0.8955, 0.9805], ["O", 0.5007, 0.9823, 0.6387], ["O", 0.0416, 0.8441, 0.9584], ["Zr", 0.693, 0.8479, 0.9102], ["O", 0.9333, 0.4903, 0.7747], ["O", 0.3501, 0.5738, 0.8602], ["Zr", 0.7755, 0.8413, 0.6131], ["Zr", 0.2621, 0.85, 0.5722], ["O", 0.4134, 0.254, 0.5799], ["O", 0.4865, 0.5765, 0.576], ["Zr", 0.3475, 0.0278, 0.831], ["O", 0.6678, 0.0104, 0.8138], ["O", 0.1597, 0.9123, 0.617], ["Zr", 0.4247, 0.8867, 0.9178], ["Zr", 0.5353, 0.3854, 0.5743], ["O", 0.5827, 0.3388, 0.9216], ["O", 0.6977, 0.0491, 0.7327], ["Zr", 0.978, 0.738, 0.546], ["Zr", 0.1258, 0.738, 0.9143], ["O", 0.7307, 0.0005, 0.6079], ["Zr", 0.0191, 0.1906, 0.5558], ["O", 0.6301, 0.5635, 0.7639]]}, "structure_after_r2scan": {"lattice_angstrom": [[12.012, 0.0, 0.0], [0.0, 12.012, 0.0], [0.0, 0.0, 31.376]], "sites_fractional": [["In", 0.0122, 0.9567, 0.4797], ["In", 0.2025, 0.2215, 0.4839], ["In", 0.0037, 0.4982, 0.4884], ["In", 0.1984, 0.748, 0.4766], ["In", 0.4847, 0.9879, 0.4938], ["In", 0.7763, 0.2697, 0.4704], ["In", 0.5147, 0.5061, 0.469], ["In", 0.7537, 0.7555, 0.4783], ["P", 0.1128, 0.3683, 0.4347], ["As", 0.3671, 0.1209, 0.4413], ["P", 0.1234, 0.8729, 0.4202], ["As", 0.3581, 0.6245, 0.4331], ["P", 0.6251, 0.3677, 0.4275], ["As", 0.877, 0.1066, 0.4319], ["P", 0.6117, 0.8785, 0.4385], ["As", 0.8706, 0.6162, 0.4318], ["In", 0.997, 0.242, 0.3839], ["In", 0.252, 0.0064, 0.3826], ["In", 0.9922, 0.739, 0.3817], ["In", 0.2387, 0.4918, 0.3844], ["In", 0.4952, 0.2418, 0.3844], ["In", 0.7386, 0.9977, 0.3845], ["In", 0.4988, 0.7475, 0.3859], ["In", 0.7451, 0.5009, 0.3818], ["P", 0.125, 0.125, 0.335], ["As", 0.375, 0.375, 0.335], ["P", 0.125, 0.625, 0.335], ["As", 0.375, 0.875, 0.335], ["P", 0.625, 0.125, 0.335], ["As", 0.875, 0.375, 0.335], ["P", 0.625, 0.625, 0.335], ["As", 0.875, 0.875, 0.335], ["In", 0.004, 0.0, 0.2871], ["In", 0.246, 0.25, 0.2871], ["In", 0.004, 0.5, 0.2871], ["In", 0.246, 0.75, 0.2871], ["In", 0.504, 0.0, 0.2871], ["In", 0.746, 0.25, 0.2871], ["In", 0.504, 0.5, 0.2871], ["In", 0.746, 0.75, 0.2871], ["P", 0.125, 0.375, 0.2393], ["As", 0.375, 0.125, 0.2393], ["P", 0.125, 0.875, 0.2393], ["As", 0.375, 0.625, 0.2393], ["P", 0.625, 0.375, 0.2393], ["As", 0.875, 0.125, 0.2393], ["P", 0.625, 0.875, 0.2393], ["As", 0.875, 0.625, 0.2393], ["In", 0.004, 0.25, 0.1914], ["In", 0.246, 0.0, 0.1914], ["In", 0.004, 0.75, 0.1914], ["In", 0.246, 0.5, 0.1914], ["In", 0.504, 0.25, 0.1914], ["In", 0.746, 0.0, 0.1914], ["In", 0.504, 0.75, 0.1914], ["In", 0.746, 0.5, 0.1914], ["P", 0.125, 0.125, 0.1436], ["As", 0.375, 0.375, 0.1436], ["P", 0.125, 0.625, 0.1436], ["As", 0.375, 0.875, 0.1436], ["P", 0.625, 0.125, 0.1436], ["As", 0.875, 0.375, 0.1436], ["P", 0.625, 0.625, 0.1436], ["As", 0.875, 0.875, 0.1436], ["In", 0.998, 0.0039, 0.0967], ["In", 0.2494, 0.2504, 0.0938], ["In", 0.0075, 0.4949, 0.0929], ["In", 0.2568, 0.7401, 0.098], ["In", 0.5005, 0.0073, 0.0962], ["In", 0.7531, 0.2447, 0.0942], ["In", 0.5115, 0.4975, 0.0933], ["In", 0.7504, 0.7453, 0.0934], ["P", 0.1352, 0.3756, 0.0423], ["As", 0.3953, 0.1473, 0.0457], ["P", 0.1362, 0.8789, 0.0579], ["As", 0.378, 0.6199, 0.0449], ["P", 0.6428, 0.3754, 0.0442], ["As", 0.8823, 0.1248, 0.042], ["P", 0.629, 0.8869, 0.0496], ["As", 0.8766, 0.6128, 0.0405], ["In", 0.0427, 0.2241, 0.9939], ["In", 0.2632, 0.9988, 0.0134], ["In", 0.04, 0.7366, 0.0131], ["In", 0.2519, 0.5043, 0.9899], ["In", 0.5124, 0.2896, 0.988], ["In", 0.7087, 0.0395, 0.9994], ["In", 0.4891, 0.777, 0.0073], ["In", 0.7976, 0.4374, 0.9916], ["O", 0.599, 0.7664, 0.6021], ["O", 0.1604, 0.4772, 0.8021], ["O", 0.0148, 0.6559, 0.7251], ["O", 0.1443, 0.3677, 0.6361], ["Zr", 0.912, 0.8324, 0.8224], ["Zr", 0.2366, 0.1655, 0.9153], ["Zr", 0.3992, 0.4091, 0.9014], ["O", 0.2724, 0.7723, 0.9014], ["Zr", 0.1835, 0.2662, 0.8122], ["O", 0.7757, 0.7276, 0.5543], ["O", 0.974, 0.3439, 0.5814], ["O", 0.1141, 0.2788, 0.9312], ["O", 0.4156, 0.4914, 0.7676], ["O", 0.5425, 0.7734, 0.9419], ["O", 0.9338, 0.8343, 0.5989], ["O", 0.7784, 0.2835, 0.6119], ["O", 0.4902, 0.1076, 0.7077], ["O", 0.1447, 0.6569, 0.8499], ["O", 0.0408, 0.2646, 0.7713], ["O", 0.57, 0.0732, 0.5416], ["O", 0.5245, 0.4146, 0.8511], ["O", 0.2226, 0.1983, 0.6802], ["Zr", 0.7748, 0.5764, 0.79], ["Zr", 0.791, 0.0794, 0.8352], ["O", 0.8423, 0.7426, 0.6593], ["O", 0.7219, 0.5556, 0.8531], ["Zr", 0.9074, 0.2081, 0.6449], ["O", 0.9383, 0.5513, 0.5566], ["O", 0.8876, 0.1045, 0.5925], ["Zr", 0.8598, 0.0582, 0.733], ["O", 0.0576, 0.346, 0.852], ["O", 0.0072, 0.1191, 0.696], ["Zr", 0.3094, 0.7112, 0.8371], ["O", 0.4193, 0.8604, 0.8514], ["O", 0.8063, 0.1844, 0.7793], ["O", 0.0125, 0.8402, 0.8781], ["O", 0.1772, 0.1039, 0.9724], ["O", 0.5963, 0.777, 0.7454], ["O", 0.8383, 0.2153, 0.5306], ["Zr", 0.0546, 0.6311, 0.7875], ["O", 0.2604, 0.5286, 0.6015], ["Zr", 0.3998, 0.5601, 0.6396], ["O", 0.4234, 0.4234, 0.5195], ["Zr", 0.4784, 0.6429, 0.7383], ["O", 0.962, 0.101, 0.9278], ["O", 0.7934, 0.5981, 0.7216], ["O", 0.8474, 0.4125, 0.4977], ["O", 0.0422, 0.7973, 0.7884], ["O", 0.7897, 0.1238, 0.6747], ["O", 0.7794, 0.9329, 0.9545], ["O", 0.2801, 0.1321, 0.7847], ["Zr", 0.5514, 0.4071, 0.7891], ["O", 0.9031, 0.3202, 0.9626], ["O", 0.125, 0.8557, 0.5282], ["Zr", 0.8948, 0.3188, 0.8067], ["O", 0.2271, 0.6671, 0.7683], ["O", 0.4078, 0.4217, 0.9682], ["O", 0.0774, 0.1516, 0.6166], ["Zr", 0.2324, 0.2426, 0.6092], ["O", 0.9939, 0.5726, 0.6462], ["O", 0.6115, 0.6332, 0.4986], ["O", 0.3605, 0.7522, 0.6181], ["O", 0.6585, 0.8669, 0.6718], ["O", 0.6422, 0.7904, 0.8526], ["O", 0.1882, 0.1319, 0.8545], ["Zr", 0.9377, 0.5197, 0.7039], ["Zr", 0.3067, 0.5425, 0.5409], ["O", 0.0249, 0.5688, 0.9057], ["O", 0.1523, 0.4839, 0.5333], ["Zr", 0.8554, 0.5864, 0.8925], ["O", 0.2974, 0.7065, 0.5311], ["O", 0.8631, 0.9042, 0.7156], ["O", 0.5998, 0.1428, 0.9664], ["Zr", 0.7591, 0.7741, 0.7175], ["Zr", 0.5626, 0.101, 0.7732], ["O", 0.7517, 0.4881, 0.9308], ["O", 0.4514, 0.9791, 0.7791], ["O", 0.1524, 0.6528, 0.9737], ["Zr", 0.6289, 0.0443, 0.6691], ["O", 0.6825, 0.4933, 0.5811], ["O", 0.2522, 0.3144, 0.7481], ["Zr", 0.336, 0.1505, 0.7256], ["Zr", 0.813, 0.3942, 0.5613], ["O", 0.5608, 0.9763, 0.9089], ["O", 0.3323, 0.5659, 0.6979], ["O", 0.9168, 0.6445, 0.8311], ["O", 0.5839, 0.1603, 0.6202], ["O", 0.859, 0.3834, 0.8702], ["O", 0.8952, 0.847, 0.5036], ["O", 0.4675, 0.1197, 0.8428], ["Zr", 0.0804, 0.4963, 0.5963], ["O", 0.9183, 0.1848, 0.8487], ["O", 0.2874, 0.0787, 0.619], ["O", 0.4689, 0.413, 0.6352], ["Zr", 0.4469, 0.0796, 0.5909], ["Zr", 0.6853, 0.3916, 0.8788], ["O", 0.5252, 0.6469, 0.673], ["O", 0.2518, 0.8845, 0.7992], ["O", 0.3905, 0.2297, 0.9211], ["Zr", 0.4831, 0.8087, 0.6554], ["Zr", 0.0174, 0.7551, 0.6477], ["O", 0.3734, 0.9509, 0.5485], ["O", 0.0554, 0.6643, 0.4945], ["Zr", 0.9629, 0.2665, 0.9036], ["O", 0.0963, 0.6898, 0.5926], ["O", 0.1732, 0.2506, 0.5493], ["Zr", 0.7162, 0.1468, 0.5759], ["O", 0.5049, 0.2593, 0.7677], ["Zr", 0.6249, 0.6386, 0.5621], ["O", 0.2776, 0.3412, 0.8595], ["Zr", 0.5446, 0.1476, 0.9], ["Zr", 0.2308, 0.8338, 0.7389], ["Zr", 0.2554, 0.4908, 0.7478], ["O", 0.7241, 0.387, 0.8035], ["O", 0.0685, 0.1088, 0.5032], ["O", 0.8147, 0.7324, 0.9149], ["O", 0.8913, 0.9859, 0.7942], ["O", 0.1079, 0.8544, 0.6921], ["Zr", 0.0959, 0.2941, 0.7092], ["O", 0.4406, 0.7136, 0.7952], ["O", 0.9396, 0.3437, 0.6862], ["Zr", 0.5532, 0.8459, 0.8045], ["O", 0.3787, 0.792, 0.7109], ["Zr", 0.1609, 0.4858, 0.8696], ["O", 0.6483, 0.3014, 0.5461], ["O", 0.2575, 0.0016, 0.7119], ["O", 0.1053, 0.4592, 0.7175], ["O", 0.8183, 0.94, 0.8721], ["Zr", 0.9299, 0.9397, 0.9244], ["O", 0.3216, 0.0154, 0.901], ["O", 0.792, 0.7531, 0.7824], ["O", 0.2463, 0.4788, 0.9241], ["Zr", 0.1508, 0.0227, 0.6608], ["O", 0.6874, 0.2016, 0.8697], ["O", 0.3685, 0.8886, 0.9808], ["O", 0.4849, 0.9711, 0.6384], ["O", 0.0304, 0.8355, 0.9579], ["Zr", 0.6789, 0.8385, 0.9103], ["O", 0.9202, 0.4821, 0.7752], ["O", 0.341, 0.5608, 0.8603], ["Zr", 0.7596, 0.8328, 0.6124], ["Zr", 0.2526, 0.8395, 0.5731], ["O", 0.3961, 0.2471, 0.5817], ["O", 0.4703, 0.5634, 0.5753], ["Zr", 0.3299, 0.0168, 0.8309], ["O", 0.6517, 0.9995, 0.8135], ["O", 0.1495, 0.9015, 0.617], ["Zr", 0.4095, 0.8783, 0.9177], ["Zr", 0.5164, 0.3766, 0.5751], ["O", 0.5695, 0.3343, 0.9218], ["O", 0.6817, 0.0392, 0.7325], ["Zr", 0.9698, 0.7306, 0.5462], ["Zr", 0.1118, 0.7257, 0.9142], ["O", 0.7138, 0.9904, 0.6073], ["Zr", 0.0026, 0.1847, 0.5554], ["O", 0.6139, 0.5556, 0.7653]]}, "definitions": "The barrier for holes is the channel's valence edge less the insulator's, and that for electrons is the insulator's conduction edge less the channel's. By our own rule, the glass's valence edge passes over one filled level for every 20 anions, which in oxides usually puts it 0.2 to 0.7 eV under the highest, and with nitrogen can put it further. Its conduction edge passes over up to as many empty levels that are spread over fewer than ten atoms.", "run_times": ["r²SCAN and HSE06 on the channel's crystal in our DFT code (8 atoms): 118 s on 16 vCPUs (AMD EPYC).", "melt, quench and vibrations of the glass with PET-MAD, 6 runs (99 atoms): 888 to 1,535 s each on 4 vCPUs (AMD EPYC, Intel Xeon).", "r²SCAN relaxation of the glass in our DFT code, 6 runs (99 atoms): 70 to 394 s each on 16 vCPUs (AMD EPYC, Intel Xeon).", "levels of the glass in our DFT code, once with HSE06 and twice with dielectric-dependent PBE0, 6 runs (99 atoms): 195 to 486 s each on 16 vCPUs (AMD EPYC, Intel Xeon).", "melt and quench of the insulator on the channel with PET-MAD, 10 runs (244 atoms): 581 to 1,944 s each on 16 vCPUs (AMD EPYC, Intel Xeon).", "r²SCAN relaxation of the stack in our DFT code, 10 runs (244 atoms): 250 to 656 s each on 16 vCPUs (AMD EPYC, Intel Xeon)."]}